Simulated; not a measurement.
{"material": "amorphous B₀.₇Ca₀.₃O₁.₃₅ on 4H-SiC", "family": "amorphous insulators on GaN and silicon carbide", "design": {"channel": "4H-SiC", "host": "B", "guest": "Ca", "share": 0.3, "nitrogen": 0}, "what": "one cell of amorphous B₀.₇Ca₀.₃O₁.₃₅", "formula": "Ca16B38O73", "method": "Quenched from the melt with the learned potential PET-MAD, which also gave the vibrations, and relaxed with its cell in r²SCAN (our DFT code). The gap with vibrations is from one snapshot, so its difference from the gap at rest is noisy. A gap is at Γ. It passes over one filled level for every 20 anions, and up to as many empty ones that are spread over fewer than ten atoms. The optical permittivity is from r²SCAN in VASP.", "check_against_measurements": {"summary": "Barriers for holes were compared with 18 photoemission values from three groups, mostly of simple oxides on GaN. A change of insulator within one group's values was 0.63 eV off, against 1.03 eV for predicting no change, but among the metal oxides alone it was hardly better than predicting no change. Barriers for electrons failed the same check (1.6 eV off, no better than no change), and oxynitrides, the interface's own dipole and the other properties are unchecked.", "properties": {"barrier for holes": {"bar": "missed, with an error in a change of 0.63 eV, where 0.5 was allowed and predicting no change gives 1.03", "least_change_taken_as_resolved": "0.65 eV"}}, "failed": {"barrier for electrons": "an error in a change of 1.63 eV, against a bar of 0.50 and 1.60 for predicting no change"}}, "known_limit": "Against 12 measured cases on GaN and SiC, ten of this method's conduction edges were within about 0.8 eV, as often high as low. MgO's was about 3 eV too low, and that of an oxide of Al and Ti 1.5 eV too high. So a change in the barrier for electrons between insulators was no better than predicting none.", "caveats": ["By our own rule, a cell is partly crystallised if its cations' strongest Bragg peak is over half a perfect crystal's. Glassy ones have 0.15 to 0.4 of it, and some lie between.", "The hybrid's gaps of these glasses can miss those of real films by about 2 eV either way. Silica's is 9.9 eV against a measured 8.9 (Afanas'ev and Stesmans, 2000), and MgO's barriers on GaN are 2.3 eV for holes and 0.1 for electrons, against a measured 1.2 and 2.8 (Supardan and colleagues, 2019)."], "quench_ps": 15.0, "partly_crystallised": false, "density_g_cm3": 2.188, "optical_permittivity_zz": 2.34, "gap_ev": {"r2scan": 5.242, "hse06": 6.32, "dielectric_dependent_pbe0": 8.785, "dielectric_dependent_pbe0_with_vibrations": 8.533}, "cations": {"B": {"anions_around": 3.053, "median_bond_angstrom": 1.384}, "Ca": {"anions_around": 6.312, "median_bond_angstrom": 2.382}}, "largest_force_left_ev_angstrom": 0.224, "structure_from_learned_potential": {"lattice_angstrom": [[11.972, 0.0, 0.0], [0.0, 11.972, 0.0], [0.0, 0.0, 11.972]], "sites_fractional": [["O", 0.6392, 0.7572, 0.0951], ["Ca", 0.0857, 0.4614, 0.1439], ["O", 0.9893, 0.1028, 0.7436], ["B", 0.205, 0.6007, 0.9961], ["O", 0.268, 0.6461, 0.9117], ["O", 0.5357, 0.1143, 0.8874], ["O", 0.4307, 0.2868, 0.2169], ["O", 0.8346, 0.2128, 0.9612], ["B", 0.6429, 0.7786, 0.9834], ["B", 0.6478, 0.6972, 0.653], ["O", 0.0202, 0.4108, 0.6663], ["O", 0.6463, 0.507, 0.2354], ["O", 0.6495, 0.4312, 0.4204], ["O", 0.5976, 0.7756, 0.4451], ["Ca", 0.3088, 0.8404, 0.641], ["O", 0.32, 0.8365, 0.9329], ["B", 0.4337, 0.1158, 0.9315], ["O", 0.8137, 0.5812, 0.8831], ["B", 0.1285, 0.6389, 0.6393], ["B", 0.2353, 0.423, 0.4438], ["B", 0.9322, 0.1419, 0.6528], ["B", 0.2499, 0.3356, 0.6202], ["Ca", 0.6782, 0.4401, 0.6108], ["B", 0.3807, 0.3242, 0.953], ["B", 0.3345, 0.6494, 0.1561], ["B", 0.9792, 0.2911, 0.2428], ["O", 0.2627, 0.5281, 0.4129], ["B", 0.9282, 0.3625, 0.6123], ["Ca", 0.5815, 0.9612, 0.7761], ["B", 0.6148, 0.5047, 0.3424], ["O", 0.0533, 0.0621, 0.2573], ["O", 0.261, 0.3298, 0.3858], ["O", 0.3758, 0.4711, 0.2554], ["O", 0.9047, 0.9516, 0.9913], ["B", 0.039, 0.148, 0.8375], ["O", 0.8982, 0.0552, 0.5851], ["O", 0.3198, 0.4044, 0.9068], ["O", 0.8055, 0.639, 0.4171], ["O", 0.9044, 0.792, 0.5203], ["B", 0.6157, 0.2128, 0.6485], ["Ca", 0.7211, 0.174, 0.268], ["O", 0.7553, 0.1209, 0.4597], ["O", 0.608, 0.6245, 0.5709], ["O", 0.1171, 0.094, 0.8922], ["B", 0.2073, 0.0427, 0.5319], ["B", 0.3453, 0.3656, 0.2226], ["B", 0.8539, 0.0676, 0.4781], ["B", 0.5993, 0.8624, 0.5347], ["O", 0.1777, 0.4033, 0.5459], ["Ca", 0.0091, 0.887, 0.6393], ["O", 0.3566, 0.3433, 0.5777], ["O", 0.6024, 0.2348, 0.126], ["O", 0.215, 0.1642, 0.2982], ["O", 0.1437, 0.0333, 0.4331], ["O", 0.633, 0.8082, 0.6464], ["O", 0.6338, 0.9852, 0.2523], ["O", 0.4688, 0.3494, 0.0304], ["O", 0.0024, 0.29, 0.1316], ["Ca", 0.7614, 0.9105, 0.1221], ["B", 0.6546, 0.0625, 0.5048], ["O", 0.5323, 0.2691, 0.5813], ["B", 0.3606, 0.9372, 0.8948], ["B", 0.0975, 0.4828, 0.6151], ["Ca", 0.5868, 0.5528, 0.0675], ["O", 0.8723, 0.7627, 0.1855], ["O", 0.1443, 0.744, 0.6612], ["O", 0.1178, 0.5347, 0.976], ["O", 0.6996, 0.438, 0.9592], ["B", 0.9406, 0.0455, 0.2855], ["O", 0.4681, 0.9306, 0.3474], ["O", 0.074, 0.3151, 0.3133], ["O", 0.3866, 0.7217, 0.7793], ["O", 0.9419, 0.5667, 0.2203], ["O", 0.7064, 0.6382, 0.7318], ["O", 0.2156, 0.2911, 0.7126], ["B", 0.4172, 0.8974, 0.4507], ["O", 0.0063, 0.2551, 0.8745], ["O", 0.4944, 0.4361, 0.6886], ["O", 0.6266, 0.1015, 0.6189], ["B", 0.1873, 0.2817, 0.2937], ["B", 0.9056, 0.6659, 0.2042], ["O", 0.9164, 0.8598, 0.8027], ["O", 0.5488, 0.6008, 0.3795], ["B", 0.7987, 0.4725, 0.9222], ["O", 0.8557, 0.421, 0.5534], ["O", 0.6561, 0.879, 0.9367], ["O", 0.9188, 0.0264, 0.3958], ["O", 0.3787, 0.0209, 0.9711], ["Ca", 0.5298, 0.7642, 0.2502], ["B", 0.5054, 0.2855, 0.1255], ["B", 0.5622, 0.9997, 0.3357], ["O", 0.6401, 0.679, 0.9145], ["B", 0.3223, 0.5529, 0.3168], ["O", 0.8932, 0.4047, 0.9105], ["B", 0.9103, 0.9051, 0.8963], ["B", 0.857, 0.7155, 0.468], ["B", 0.3284, 0.7388, 0.8735], ["O", 0.9148, 0.2483, 0.6252], ["O", 0.3241, 0.6578, 0.2754], ["O", 0.4317, 0.6666, 0.1088], ["Ca", 0.3597, 0.535, 0.776], ["B", 0.7215, 0.6376, 0.8457], ["O", 0.237, 0.3401, 0.1933], ["O", 0.3162, 0.8583, 0.4552], ["B", 0.9021, 0.2888, 0.9193], ["O", 0.0663, 0.5817, 0.5585], ["O", 0.2939, 0.1141, 0.5453], ["Ca", 0.8338, 0.4581, 0.3658], ["Ca", 0.2558, 0.1062, 0.7509], ["O", 0.6697, 0.2693, 0.726], ["B", 0.5863, 0.6657, 0.4655], ["Ca", 0.4038, 0.1972, 0.4289], ["O", 0.1727, 0.9834, 0.6236], ["O", 0.6757, 0.9465, 0.5059], ["Ca", 0.1177, 0.4071, 0.8405], ["B", 0.1396, 0.0853, 0.3337], ["O", 0.2337, 0.6163, 0.1083], ["O", 0.3652, 0.2115, 0.9289], ["B", 0.4638, 0.3528, 0.6244], ["Ca", 0.6553, 0.2555, 0.9283], ["Ca", 0.9909, 0.1155, 0.0608], ["O", 0.1739, 0.5403, 0.6989], ["O", 0.8772, 0.2875, 0.2904], ["O", 0.8656, 0.0544, 0.203], ["O", 0.5672, 0.0909, 0.4129], ["O", 0.4842, 0.9011, 0.5488], ["O", 0.3795, 0.9589, 0.7843]]}, "structure_after_r2scan": {"lattice_angstrom": [[12.354, 0.067, -0.16], [0.067, 11.841, 0.082], [-0.16, 0.082, 11.519]], "sites_fractional": [["O", 0.6563, 0.7408, 0.0765], ["Ca", 0.0956, 0.4747, 0.1499], ["O", 0.984, 0.1151, 0.7649], ["B", 0.2207, 0.5924, 0.9898], ["O", 0.2838, 0.6251, 0.8991], ["O", 0.5372, 0.0983, 0.8881], ["O", 0.4273, 0.2784, 0.2377], ["O", 0.8272, 0.2286, 0.9611], ["B", 0.6563, 0.7944, 0.9718], ["B", 0.6318, 0.668, 0.6224], ["O", 0.0366, 0.4003, 0.6586], ["O", 0.6589, 0.4248, 0.2073], ["O", 0.6942, 0.411, 0.4099], ["O", 0.5968, 0.7578, 0.4036], ["Ca", 0.312, 0.8455, 0.6246], ["O", 0.3387, 0.8144, 0.9224], ["B", 0.4404, 0.1007, 0.9327], ["O", 0.77, 0.5977, 0.8931], ["B", 0.1243, 0.64, 0.6138], ["B", 0.2477, 0.4304, 0.4457], ["B", 0.9187, 0.1521, 0.6739], ["B", 0.2612, 0.2456, 0.6498], ["Ca", 0.6765, 0.417, 0.6086], ["B", 0.3834, 0.314, 0.9563], ["B", 0.3494, 0.6482, 0.1508], ["B", 0.9844, 0.3152, 0.2574], ["O", 0.2937, 0.535, 0.4251], ["B", 0.9295, 0.3727, 0.636], ["Ca", 0.5945, 0.947, 0.772], ["B", 0.6544, 0.4667, 0.3144], ["O", 0.032, 0.0858, 0.2799], ["O", 0.2842, 0.3391, 0.3793], ["O", 0.3803, 0.4729, 0.2521], ["O", 0.9235, 0.9571, 0.0106], ["B", 0.0245, 0.1725, 0.8593], ["O", 0.8779, 0.0626, 0.6119], ["O", 0.3277, 0.3896, 0.893], ["O", 0.8174, 0.6621, 0.4277], ["O", 0.8871, 0.8035, 0.5709], ["B", 0.5844, 0.1892, 0.6374], ["Ca", 0.7207, 0.2406, 0.2838], ["O", 0.7405, 0.1125, 0.4655], ["O", 0.6165, 0.5988, 0.5278], ["O", 0.0899, 0.1207, 0.9368], ["B", 0.1956, 0.0691, 0.5586], ["B", 0.3429, 0.3615, 0.2472], ["B", 0.8379, 0.0674, 0.4975], ["B", 0.5889, 0.8373, 0.5029], ["O", 0.1667, 0.4113, 0.5161], ["Ca", 0.0235, 0.8993, 0.6462], ["O", 0.3345, 0.3344, 0.6388], ["O", 0.5853, 0.2143, 0.1347], ["O", 0.2016, 0.1687, 0.3109], ["O", 0.122, 0.0597, 0.4648], ["O", 0.6201, 0.7807, 0.6161], ["O", 0.6216, 0.963, 0.2261], ["O", 0.4593, 0.3445, 0.0434], ["O", 0.9909, 0.3172, 0.1401], ["Ca", 0.7731, 0.9145, 0.1305], ["B", 0.6398, 0.0479, 0.4886], ["O", 0.4931, 0.2409, 0.5752], ["B", 0.3811, 0.914, 0.8834], ["B", 0.104, 0.4776, 0.5936], ["Ca", 0.5867, 0.5419, 0.0738], ["O", 0.8925, 0.78, 0.2074], ["O", 0.1459, 0.7487, 0.6212], ["O", 0.1333, 0.5295, 0.9722], ["O", 0.6691, 0.4356, 0.9327], ["B", 0.9235, 0.0615, 0.308], ["O", 0.4567, 0.9389, 0.3179], ["O", 0.0867, 0.3361, 0.3169], ["O", 0.3792, 0.7062, 0.7503], ["O", 0.9653, 0.5825, 0.2439], ["O", 0.6674, 0.6072, 0.7185], ["O", 0.1993, 0.2371, 0.7413], ["B", 0.415, 0.9274, 0.4302], ["O", 0.9917, 0.2843, 0.8781], ["O", 0.4957, 0.4321, 0.649], ["O", 0.6003, 0.0776, 0.6052], ["B", 0.1888, 0.289, 0.2921], ["B", 0.9269, 0.6823, 0.2276], ["O", 0.0242, 0.8779, 0.8422], ["O", 0.6106, 0.5803, 0.3202], ["B", 0.765, 0.4806, 0.9096], ["O", 0.8558, 0.4474, 0.5979], ["O", 0.6797, 0.9031, 0.9519], ["O", 0.9098, 0.0267, 0.4206], ["O", 0.3819, 0.0022, 0.9625], ["Ca", 0.5338, 0.7881, 0.2118], ["B", 0.4956, 0.2744, 0.1399], ["B", 0.5564, 0.9983, 0.3065], ["O", 0.6275, 0.7342, 0.8672], ["B", 0.3425, 0.5572, 0.3209], ["O", 0.862, 0.4235, 0.8991], ["B", 0.9744, 0.9174, 0.9263], ["B", 0.8537, 0.7335, 0.4985], ["B", 0.3371, 0.7182, 0.855], ["O", 0.8963, 0.2598, 0.6445], ["O", 0.348, 0.6639, 0.2751], ["O", 0.4406, 0.6611, 0.0962], ["Ca", 0.3574, 0.5157, 0.7432], ["B", 0.6887, 0.648, 0.8286], ["O", 0.2405, 0.3384, 0.1907], ["O", 0.3243, 0.9791, 0.4588], ["B", 0.8865, 0.3108, 0.9166], ["O", 0.0535, 0.5797, 0.5408], ["O", 0.2612, 0.166, 0.5621], ["Ca", 0.886, 0.4852, 0.4112], ["Ca", 0.2306, 0.0746, 0.8338], ["O", 0.642, 0.246, 0.7146], ["B", 0.6127, 0.6453, 0.4172], ["Ca", 0.3857, 0.1616, 0.4096], ["O", 0.1871, 0.9988, 0.6508], ["O", 0.6572, 0.9299, 0.4828], ["Ca", 0.1397, 0.3998, 0.8324], ["B", 0.1197, 0.1043, 0.3552], ["O", 0.2482, 0.6189, 0.1052], ["O", 0.3727, 0.1963, 0.9399], ["B", 0.4458, 0.3379, 0.6219], ["Ca", 0.6452, 0.2449, 0.9326], ["Ca", 0.9641, 0.1395, 0.0825], ["O", 0.175, 0.5453, 0.6777], ["O", 0.8952, 0.3112, 0.3208], ["O", 0.8475, 0.0765, 0.2248], ["O", 0.5648, 0.0869, 0.3879], ["O", 0.4723, 0.8648, 0.5134], ["O", 0.4035, 0.9387, 0.7727]]}, "run_times": ["r²SCAN and HSE06 on the channel's crystal in our DFT code (8 atoms): 8 s on 16 vCPUs (Intel Xeon).", "melt, quench and vibrations of the glass with PET-MAD, 6 runs (127 atoms): 3,410 to 4,682 s each on 4 vCPUs (AMD EPYC).", "r²SCAN relaxation of the glass in our DFT code, 6 runs (127 atoms): 253 to 1,077 s each on 16 vCPUs (AMD EPYC, Intel Xeon).", "levels of the glass in our DFT code, once with HSE06 and twice with dielectric-dependent PBE0, 6 runs (127 atoms): 277 to 637 s each on 16 vCPUs (AMD EPYC, Intel Xeon).", "melt and quench of the insulator on the channel with PET-MAD, 10 runs (295 atoms): 788 to 1,996 s each on 16 vCPUs (AMD EPYC, Intel Xeon).", "r²SCAN relaxation of the stack in our DFT code, 10 runs (391 atoms): 202 to 588 s each on 16 vCPUs (AMD EPYC, Intel Xeon)."]}